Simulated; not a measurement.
{"formula": "GeO2", "space_group": "P4_12_12", "property": "point defect", "of": {"defect": "interstitial Li"}, "method": {"name": "r²SCAN supercell at one k-point, searched from several starting structures in PBEsol, corrected for its size, and set against HSE06's band edges", "program": "VASP 6.6.1, with our DFT code for the band edges and the permittivity, and pydefect 0.10.1 for the correction"}, "notes": ["Charges from +1 to −1 were calculated, in a supercell of 48 atoms whose images lie 10.0 Å apart. There, at one mean-value k-point, away from Γ, VASP relaxed eight defect structures with PBEsol, and then, with r²SCAN, the best at each charge that the defect held. A relaxation stops, often at its first step in the second functional, once it is predicted to gain under 4 meV more in the first or 8 meV in the second, and that gain is counted. One that runs out of steps may have up to 50 meV left. The size correction (after Kumagai and Oba) uses a static permittivity of 4.7 to 5.7 by axis.", "Only its likeliest places were calculated, so a lower one may have been missed. Only the nearest neighbours are listed, so longer bonds may be left out. HSE06 often makes so wide a gap too narrow, by a few tenths of an eV or, in the widest, by over 2 eV, so levels may lie further from one edge or both than is given, and one just inside the true gap may be missed. The edges' error also passes into the formation energies of charged states, and of those with a shallow or localised carrier.", "The remaining notes are on the crystal's structure and ground state.", "The gap in r²SCAN is typically 20 to 30% too narrow, by our tests."], "caution": "Some of these results are doubtful; see the notes after them.", "structure": {"cell": {"a": 4.98, "c": 7.11}, "sites": [["Ge", "4a", 0.1742, 0.1742, 0], ["O", "8b", 0.1671, 0.7742, 0.4573]], "relaxed_in": "r²SCAN", "starting_structure": "a calculated one from the Materials Project"}, "values": {"host_band_gap_eV": 5.45, "stable_charges": [1, 0], "further_charges_may_be_stable": true, "transition_levels": [{"charges": "+1/0", "above_valence_band_eV": null, "below_conduction_band_eV": null}], "formation_energy_with_fermi_level_at_valence_band_top_eV": {"+1": -3.47, "0": null}, "formation_energy_with_fermi_level_in_mid_gap_eV": -0.75, "growth_for_these_energies": {"favours_the_defect": "most", "chemical_potentials_from_elements_at_0_K_eV": {"Li": -2.78}, "in_equilibrium_with": ["elemental Ge", "solid Li₂Ge₇O₁₅ from the Materials Project"]}, "unpaired_electrons": {"+1": 0, "0": 1}}, "ground_state": {"method": "r²SCAN", "program": "our DFT code", "energy_above_hull_meV_per_atom": 72, "magnetic_order": "none"}, "notes_on_the_results": {"notes": ["Aligned by the mean electrostatic potential, HSE06's valence-band top lies 0.86 eV below r²SCAN's, and its conduction-band bottom 0.37 eV above r²SCAN's, whose gap is 4.21 eV with the supercell's settings. Unless it is said below, a deep level stays put while those edges move, so its depth changes by that edge's shift.", "It isn't known whether the defect can turn negative.", "At a charge of +1, it has 5 O at 2.02 to 2.37 Å. At a charge of 0 the defect has the localised electron. 35% of its orbital is on one Ge, with 50% in all on three O nearby. The Ge's 4 bonds to O, of 1.75 to 1.79 Å, lengthen by between 0.07 and 0.16 Å. At one O, the angle between its two bonds closes from 127° to 109°.", "From its element at 0 K, whatever else that would form, it costs 2.78 eV less.", "The following capture's numbers are only for information, and aren't settled, since the energy of one of its two charges isn't. At a charge of 0 the defect can capture a hole from the valence-band top, which frees 4.80 eV. The atoms then move, by 4.3 amu^½ Å in mass-weighted distance, and give 2.01 eV to phonons, so the emission peaks at 2.80 eV. Of that relaxation, 0.38 eV is the correction for the cell's size, mostly for the ions' polarisation beyond it. The motion and its forces are only those within the cell. By the forces that set off that motion, the phonons' mean energy is 56 meV, and so the Huang–Rhys factor is 36. That makes the band 0.79 eV wide at half its height in the cold, and 0.89 eV at 300 K. The two states' parabolas cross 0.97 eV up, which is the classical barrier to capture without light. Any error in HSE06's gap passes into these energies.", "At a charge of 0 the electron is loosely trapped. In our tests such ones came out up to 1.1 eV deeper than in HSE06, so that charge's energy and levels aren't settled.", "These numbers aren't settled, and are only for information. With the Fermi level at the valence-band top, the formation energy came out at 1.33 eV at a charge of 0. A localised carrier's energy is from an orbital of the distorted cell without it, and moves with its band edge from r²SCAN to HSE06. Counted from the valence-band top, the runs put the level (+1/0) at 4.80 eV.", "O₂ is taken as no richer than at 1000 K and 1 bar, and all else is at 0 K. With the Fermi level less than 3.47 eV above the valence-band top its energy is below zero, so it would form until it had pushed the Fermi level back.", "The remaining notes are on the crystal's structure and ground state.", "The crystal lies 72 meV per atom above another structure of this formula, one from the Materials Project in space group P4_2/mnm."], "on_the_method": {"known_error": "This sort of defect wasn't checked systematically, but donors' levels deeper than 0.1 eV were 0.4 eV from measured ones on average, and anion vacancies' 0.6 eV; formation energies were 0.5 eV off for Schottky and Frenkel pairs, nearly all in halides, and a like calculation of neutral oxygen vacancies was 0.8 eV off."}}, "run_times": {"this_property": ["Our DFT code, r²SCAN single point (12 atoms, 64 k-points): 4 s on 4 vCPUs (AMD EPYC 9R45).", "Our DFT code, HSE06 single point (12 atoms, 32 k-points): 11 s on 16 vCPUs (AMD EPYC).", "Our DFT code, r²SCAN single point with band energies (12 atoms, 108 k-points, bands at 4 k-points): 6 s on 4 vCPUs (Intel Xeon 6975P-C).", "Our DFT code, r²SCAN DFPT Γ-point phonons, permittivity and Born charges with their ground state (12 atoms, 64 k-points, further k-points of its own for the field's response): 24 s on 16 vCPUs (AMD EPYC).", "pydefect, finite-size charge corrections, 13 runs: 2 to 3 s each on 4 vCPUs (AMD EPYC), summing to 36 s.", "Its runs, timed or not, include those on the perfect crystal, and any on an element, but not those behind its hull of competing phases."]}}